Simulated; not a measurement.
{"formula": "BaIn11", "space_group": "I4_1/amd", "property": "electric field gradients and quadrupole couplings", "method": {"name": "r²SCAN", "program": "dft", "known_error": "In our tests on 74 crystals, 83 quadrupole couplings of various elements lay typically 10% from the measured ones, and within 25% four times in five, though small ones can be far off."}, "notes": ["The gradients are for atoms at rest. Vzz is the tensor's principal value of largest size. A coupling is the size of eQVzz/h, for the isotope's tabulated quadrupole moment Q (Stone, IAEA, INDC(NDS)-0833, 2021). A site's number counts its element's sites in the structure's order.", "Spin–orbit coupling is left out, which can move the gradients at and beside In. In our tests it moved some heavy elements' by next to nothing, and Bi's in Bi₂Se₃ by over half."], "caution": "Some of these results are doubtful; see the notes after them.", "structure": {"origin_choice": 2, "cell": {"a": 12.22, "c": 9.19}, "sites": [["Ba", "4a", 0, 0.75, 0.125], ["In", "4b", 0, 0.25, 0.375], ["In", "8d", 0, 0, 0.5], ["In", "32i", 0.1228, 0.048, 0.1606]], "relaxed_in": "r²SCAN", "starting_structure": "a guess, made by putting other elements into a known structure and scaling its cell"}, "values": {"sites": {"Ba": {"Vzz_1e21_V_per_m2": 2.61, "asymmetry": 0.0, "isotope": "137Ba", "quadrupole_coupling_size_MHz": 14.9, "highest_NQR_line_MHz": 7.43}, "In1": {"Vzz_1e21_V_per_m2": 4.62, "asymmetry": 0.0, "Vzz_axis": "along c", "isotope": "115In", "quadrupole_coupling_size_MHz": 86.3, "highest_NQR_line_MHz": 14.4}, "In2": {"Vzz_1e21_V_per_m2": 9.07, "asymmetry": 0.5, "Vzz_axis": "at 80° to its shortest bond (to In)", "isotope": "115In", "quadrupole_coupling_size_MHz": 169, "highest_NQR_line_MHz": 27.6}, "In3": {"Vzz_1e21_V_per_m2": 4.88, "asymmetry": 0.45, "Vzz_axis": "at 82° to its shortest bond (to In)", "isotope": "115In", "quadrupole_coupling_size_MHz": 91.1, "highest_NQR_line_MHz": 14.9}}}, "ground_state": {"method": "r²SCAN", "program": "dft", "energy_above_hull_meV_per_atom": 55, "magnetic_order": "none"}, "notes_on_the_results": {"notes": ["By Löwdin's projections, In1's p orbital along the axis of Vzz holds 0.49 electrons, and the two across it 0.55 each on average; In2's p orbital along the axis of Vzz holds 0.55 electrons, and the two across it 0.67 each on average; In3's p orbital along the axis of Vzz holds 0.56 electrons, and the two across it 0.64 each on average. These counts move charge from anions to cations, so they compare only between sites with like neighbours, and to about 0.03 electron. In our tests an imbalance of under 0.2 electron followed the gradient poorly.", "At Ba, a coarser mesh of k-points may change the gradient by up to a quarter, or by 0.04 × 10²¹ V/m² where it is small."]}, "run_times": {"this_property": ["r²SCAN single point with electric field gradients, 2 runs (24 atoms): 11 s (160 k-points) and 50 s (7×7×7 k-mesh) on 16 vCPUs.", "r²SCAN single point (24 atoms, 160 k-points): 53 s on 16 vCPUs (Intel Xeon).", "Together these used 30 vCPU-minutes."]}}